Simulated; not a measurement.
{"formula": "TaPd6Au5", "space_group": "Cmmm", "property": "orbital make-up of the electronic states", "method": {"name": "r²SCAN, with Löwdin's projections of the states", "program": "our DFT code", "known_error": "In our tests on 61 crystals, our DFT code and VASP agreed within 0.05 eV on a centre and 1 point on a share nine times in ten, but another choice of orbitals often changes a share by 10 to 60% of itself, and typically moves a centre by 0.1 eV, or by 0.3 for an early metal's d and 0.7 for a metal's p."}, "notes": ["Our DFT code projects the states on free atoms' orbitals, made orthogonal by Löwdin's method, and our own script averages over energy, so counts and shares are approximate.", "A shell's centre is the mean energy of the middle 80% of its filled states, over all its element's atoms, and its marks are the means around their 10% and 90% points. Its count includes its share of the bonds, so a formally empty shell has one too.", "Energies are from the Fermi level, and states are counted down to −12 eV, or −17 for Ta 5d. A shell may have gaps between its marks, so its centre is a mean and needn't be a level. Weight in a distant band can pull a mark far out, and the centre too.", "Densities of states are of both spins, and are converged to about 5%, except beside narrow peaks and in dips. Those at the Fermi level are averaged over about 0.1 eV, so beside a steep edge they take in its tail.", "The rest of the states lies in shells that aren't named, such as most elements' outer s, or in no orbital, as between the atoms. Most metals' empty p shells aren't projected on, so their neighbours' counts and shares take in part of that weight.", "These states are calculated without spin–orbit coupling, which would split Au 5d and Ta 5d."], "values": {"filled_shells": {"Ta 5d": {"electrons_per_atom": 3.6, "centre_eV": -3.65, "lower_mark_eV": -6.2, "upper_mark_eV": -0.9}, "Pd 4d": {"electrons_per_atom": 9.3, "centre_eV": -2.81, "lower_mark_eV": -5.4, "upper_mark_eV": -1.1}, "Au 5d": {"electrons_per_atom": 9.7, "centre_eV": -4.38, "lower_mark_eV": -6.1, "upper_mark_eV": -1.8}}, "states_at_the_fermi_level_per_eV_per_atom": 0.28, "mean_states_per_eV_per_atom_in_ranges_from_the_fermi_level": {"−1.5 to 0 eV": 0.9, "−0.3 to 0 eV": 0.34, "0 to 0.3 eV": 0.3, "0 to 1.5 eV": 0.46}, "shares_at_the_fermi_level_percent": {"Pd 4d": 32, "Ta 5d": 16, "Au 5d": 14, "the rest": 38}, "states_at_the_fermi_level_per_eV_per_atom_of_its_element": {"Ta 5d": 0.53, "Pd 4d": 0.18, "Au 5d": 0.096}}, "structure": {"cell": {"a": 4.064, "b": 12.215, "c": 7.768}, "sites": [["Ta", "2a", 0, 0, 0], ["Pd", "4l", 0, 0.5, 0.2365], ["Pd", "8n", 0, 0.1616, 0.2437], ["Au", "2d", 0, 0, 0.5], ["Au", "4i", 0, 0.334, 0], ["Au", "4j", 0, 0.3338, 0.5]], "relaxed_in": "r²SCAN", "starting_structure": "a calculated one from the Alexandria database"}, "ground_state": {"method": "r²SCAN", "program": "our DFT code", "energy_above_hull_meV_per_atom": 0, "magnetic_order": "none"}, "notes_on_the_results": {"notes": ["Within 1.5 eV of the Fermi level the density of states, per eV and atom and averaged over about 0.1 eV, is highest (1.61) at −1.30 eV. Within 1.5 eV of the Fermi level it is lowest (0.28) at +0.10 eV."]}, "run_times": {"this_property": ["Our DFT code, r²SCAN single point with density of states (12 atoms, 405 k-points, 2,601-point k-mesh for the density of states): 59 s on 16 vCPUs (AMD EPYC)."]}}